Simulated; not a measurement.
{"formula": "BaCuSF", "space_group": "P4/nmm", "property": "point defect", "of": {"defect": "F vacancy"}, "method": {"name": "r²SCAN supercell at one k-point, searched from several starting structures in PBEsol, corrected for its size, and set against HSE06's band edges", "program": "VASP 6.6.1, with our DFT code for the band edges and the permittivity, and pydefect 0.10.1 for the correction", "known_error": "Seven anion vacancies' levels were 0.6 eV from measured ones on average; formation energies were 0.5 eV off for Schottky and Frenkel pairs, nearly all in halides, and a like calculation of neutral oxygen vacancies was 0.8 eV off."}, "notes": ["Charges from +1 to −1 were calculated, in a supercell of 64 atoms whose images lie 11.6 Å apart. There, at one mean-value k-point, away from Γ, VASP relaxed five defect structures with PBEsol, and then, with r²SCAN, the best at each charge that the defect held. A relaxation stops, often at its first step in the second functional, once it is predicted to gain under 4 meV more in the first or 8 meV in the second, and that gain is counted. One that runs out of steps may have up to 50 meV left. The size correction (after Kumagai and Oba) uses a static permittivity of 12.2 to 14.0 by axis.", "F₂ is taken as no richer than at 1000 K and 1 bar, and all else is at 0 K.", "The remaining notes are on the crystal's structure and ground state.", "r²SCAN puts Cu's and Ag's filled d levels too high, so such a compound's gap is typically 0.6 to 1.1 eV too narrow, and can close."], "caution": "Some of these results are doubtful; see the notes after them.", "values": {"host_band_gap_eV": 2.76, "stable_charges": [1, 0], "transition_levels": [{"charges": "+1/0", "above_valence_band_eV": 1.97, "below_conduction_band_eV": 0.8}], "formation_energy_with_fermi_level_at_valence_band_top_eV": {"+1": 0.37, "0": 2.34}, "formation_energy_with_fermi_level_in_mid_gap_eV": 1.76, "growth_for_these_energies": {"favours_the_defect": "most", "chemical_potentials_from_elements_at_0_K_eV": {"F": -4.27}, "in_equilibrium_with": ["elemental Cu", "solid BaS from the Materials Project"]}, "opposite_growth": {"chemical_potentials_from_elements_at_0_K_eV": {"F": -4.09}, "in_equilibrium_with": ["solid BaF₂ from the Materials Project", "solid BaCu₃S₃ from Alexandria"], "adds_to_formation_energy_eV": 0.18}, "unpaired_electrons": {"+1": 0, "0": 1}, "capture_of_a_carrier": {"charge_before": 0, "captures": "hole", "zero_phonon_line_eV": 1.96, "relaxation_energy_eV": 0.63, "mean_phonon_energy_meV": 22, "huang_rhys_factor": 29.0, "classical_barrier_to_nonradiative_capture_eV": 0.71, "emission_peak_if_radiative_eV": 1.34, "emission_width_at_300_K_eV": 0.44}}, "structure": {"origin_choice": 2, "cell": {"a": 4.092, "c": 9.071}, "sites": [["Ba", "2c", 0.25, 0.25, 0.3209], ["Cu", "2a", 0.75, 0.25, 0], ["S", "2c", 0.25, 0.25, 0.8568], ["F", "2b", 0.75, 0.25, 0.5]], "relaxed_in": "r²SCAN", "starting_structure": "a calculated one from the Materials Project"}, "ground_state": {"method": "r²SCAN", "program": "our DFT code", "energy_above_hull_meV_per_atom": 0, "magnetic_order": "none"}, "notes_on_the_results": {"notes": ["Aligned by the mean electrostatic potential, HSE06's valence-band top lies 0.70 eV below r²SCAN's, and its conduction-band bottom 0.18 eV above r²SCAN's, whose gap is 1.87 eV with the supercell's settings. Unless it is said below, a deep level stays put while those edges move, so its depth changes by that edge's shift.", "At a charge of +1, its 4 nearest Ba (at first 2.61 Å away) move about 0.15 Å outwards, and its 4 nearest F (at first 2.89 Å away) move about 0.2 Å inwards. At a charge of 0, with one unpaired electron and 79% of the atoms' spin on four Ba, its 4 nearest Ba (at first 2.61 Å away) move by under 0.05 Å on average, and its 4 nearest F (at first 2.89 Å away) move about 0.05 Å inwards.", "At a charge of 0 the defect can capture a hole from the valence-band top, which frees 1.96 eV. The atoms then move, by 4.2 amu^½ Å in mass-weighted distance, and give 0.63 eV to phonons, so the emission peaks at 1.34 eV. Of that relaxation, 0.23 eV is the correction for the cell's size, mostly for the ions' polarisation beyond it. The motion and its forces are only those within the cell. By the forces that set off that motion, the phonons' mean energy is 22 meV, and so the Huang–Rhys factor is 29. That makes the band 0.27 eV wide at half its height in the cold, and 0.44 eV at 300 K. The two states' parabolas cross 0.71 eV up, which is the classical barrier to capture without light. Any error in HSE06's gap passes into these energies. Stiff modes rule the phonons' mean energy, so the Huang–Rhys factor is a lower bound. In our tests in GaN, this method's emission peaks were 0.15 to 0.9 eV too low.", "HSE06 often makes so wide a gap too narrow, by a few tenths of an eV or, in the widest, by over 2 eV, so levels may lie further from one edge or both than is given, and one just inside the true gap may be missed. The edges' error also passes into the formation energies of charged states, and of those with a shallow or localised carrier."]}, "run_times": {"this_property": ["Our DFT code, r²SCAN single point (8 atoms, 64 k-points): 16 s on 4 vCPUs (AMD EPYC 7R43).", "Our DFT code, HSE06 single point (8 atoms, 64 k-points): 10 s on 16 vCPUs (AMD EPYC).", "Our DFT code, r²SCAN single point with band energies (8 atoms, 128 k-points, bands at 4 k-points): 4 s on 4 vCPUs (AMD EPYC 9R45).", "Our DFT code, r²SCAN DFPT Γ-point phonons, permittivity and Born charges with their ground state (8 atoms, 100 k-points, further k-points of its own for the field's response): 63 s on 4 vCPUs (Intel Xeon 6975P-C).", "pydefect, finite-size charge corrections, 6 runs: 2 to 3 s each on 4 vCPUs (AMD EPYC), summing to 14 s.", "Its runs, timed or not, include those on the perfect crystal, and any on an element, but not those behind its hull of competing phases."]}}